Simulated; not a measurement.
{"formula": "InAsO3", "space_group": "R3m", "property": "electric field gradients and quadrupole couplings", "method": {"name": "r²SCAN", "program": "dft", "known_error": "In our tests on 74 crystals, 83 quadrupole couplings of various elements lay typically 10% from the measured ones, and within 25% four times in five, though small ones can be far off."}, "notes": ["The gradients are for atoms at rest. Vzz is the tensor's principal value of largest size. A coupling is the size of eQVzz/h, for the isotope's tabulated quadrupole moment Q (Stone, IAEA, INDC(NDS)-0833, 2021).", "Spin–orbit coupling is left out, which can move the gradients at and beside In. In our tests it moved some heavy elements' by next to nothing, and Bi's in Bi₂Se₃ by over half.", "The remaining notes are on the crystal's structure and ground state.", "The gap in r²SCAN is typically 20 to 30% too narrow, by our tests."], "values": {"sites": {"In": {"Vzz_1e21_V_per_m2": 6.89, "asymmetry": 0.0, "isotope": "115In", "quadrupole_coupling_size_MHz": 129, "highest_NQR_line_MHz": 21.4}, "As": {"Vzz_1e21_V_per_m2": -28.1, "asymmetry": 0.0, "Vzz_axis": "along c", "isotope": "75As", "quadrupole_coupling_size_MHz": 211, "highest_NQR_line_MHz": 106}, "O": {"Vzz_1e21_V_per_m2": -10.0, "asymmetry": 0.65, "isotope": "17O", "quadrupole_coupling_size_MHz": 6.19, "highest_NQR_line_MHz": 1.74}}}, "structure": {"cell": {"a": 5.813, "c": 7.986}, "sites": [["In", "3a", 0, 0, 0], ["As", "3a", 0, 0, 0.3554], ["O", "9b", 0.1885, 0.8115, 0.8898]], "relaxed_in": "r²SCAN", "starting_structure": "a calculated one from the Alexandria database"}, "ground_state": {"method": "r²SCAN", "program": "dft", "energy_above_hull_meV_per_atom": 39, "magnetic_order": "none"}, "notes_on_the_results": {"notes": ["By Löwdin's projections, As's p orbital along the axis of Vzz holds 0.98 electrons, and the two across it 0.58 each on average. These counts move charge from anions to cations, so they compare only between sites with like neighbours, and to about 0.03 electron. In our tests such counts followed large changes of a gradient, but not always those of about 10%."]}, "run_times": {"this_property": ["r²SCAN single point with electric field gradients (5 atoms, 500 k-points): 7 s on 4 vCPUs (AMD EPYC).", "r²SCAN single point (5 atoms, 500 k-points): 7 s on 4 vCPUs (AMD EPYC).", "Together these used 56 vCPU-seconds."]}}